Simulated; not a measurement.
{"formula": "Ba3Fe2PtO9", "space_group": "P-3m1", "property": "orbital make-up of the electronic states", "method": {"name": "r²SCAN+U (U = 2.5 eV on Fe), with Löwdin's projections of the states", "program": "our DFT code", "known_error": "In our tests on eleven compounds of Cr to Ni, VASP's U, which acts on other orbitals than our DFT code's, gave the d states 1 to 9 points more of the valence edge, in one made the lowest empty state another band's, and moved the d states' centre up by up to 0.4 eV and the anion's p down by up to 0.6 in the five where those were compared, while another choice of orbitals often changes a share by 10 to 60% of itself."}, "notes": ["Our DFT code projects the states on free atoms' orbitals, made orthogonal by Löwdin's method, and our own script averages over energy, so counts and shares are approximate.", "A shell's centre is the mean energy of the middle 80% of its filled states, over all its element's atoms, and its marks are the means around their 10% and 90% points. Its count includes its share of the bonds, so a formally empty shell has one too.", "What a shell has below the lowest energy that is counted, as in the 2s bands of N, O and F, is left out, so its count can be short.", "Energies are from the Fermi level, and states are counted down to −12 eV, or −17 for Ba 5p. A shell may have gaps between its marks, so its centre is a mean and needn't be a level. Weight in a distant band can pull a mark far out, and the centre too.", "The U lowers the filled states of the shell that it acts on and raises the empty ones, so these figures depend on its size.", "Densities of states are of both spins, and are converged to about 5%, except beside narrow peaks and in dips. Those at the Fermi level are averaged over about 0.1 eV, so beside a steep edge they take in its tail.", "The rest of the states lies in shells that aren't named, such as most elements' outer s, or in no orbital, as between the atoms. Most metals' empty p shells aren't projected on, so their neighbours' counts and shares take in part of that weight.", "The empty d shell of Ba is projected on for the shares, and not for the counts.", "The d shell of Ba is wide enough to take in part of the neighbours' states, so its weight at the Fermi level can be too high.", "These states are calculated without spin–orbit coupling, which would split Ba 5p and Pt 5d.", "The remaining notes are on the crystal's structure and ground state.", "A non-collinear magnetic order, of which none was calculated, may be lower.", "The magnetic orders were compared without spin–orbit coupling, which is strong on Pt, and can change which is lowest.", "r²SCAN+U can choose the wrong magnetic order, or give one to a crystal that really has none."], "caution": "The crystal's structure or ground state is in some doubt; see the notes after the results.", "structure": {"cell": {"a": 5.698, "c": 7.019}, "sites": [["Ba", "1a", 0, 0, 0], ["Ba", "2d", "1/3", "2/3", 0.3336], ["Fe", "2d", "1/3", "2/3", 0.8547], ["Pt", "1b", 0, 0, 0.5], ["O", "3e", 0.5, 0, 0], ["O", "6i", 0.1632, 0.8368, 0.6623]], "relaxed_in": "r²SCAN+U (U = 2.5 eV on Fe)", "starting_structure": "a calculated one from the Alexandria database"}, "values": {"filled_shells": {"Ba 5p": {"electrons_per_atom": 5.9, "centre_eV": -10.52, "lower_mark_eV": -10.9, "upper_mark_eV": -8.9}, "Fe 3d": {"electrons_per_atom": 5.7, "centre_eV": -5.49, "lower_mark_eV": -6.9, "upper_mark_eV": -1.6}, "Pt 5d": {"electrons_per_atom": 7.2, "centre_eV": -5.15, "lower_mark_eV": -6.9, "upper_mark_eV": -0.7}, "O 2p": {"electrons_per_atom": 5.1, "centre_eV": -2.41, "lower_mark_eV": -6.0, "upper_mark_eV": -0.7}}, "states_at_the_fermi_level_per_eV_per_atom": 0.27, "mean_states_per_eV_per_atom_in_ranges_from_the_fermi_level": {"−1.5 to 0 eV": 0.86, "−0.3 to 0 eV": 0.22, "0 to 0.3 eV": 0.42, "0 to 1.5 eV": 0.089}, "shares_at_the_fermi_level_percent": {"O 2p": 63, "Pt 5d": 28, "Ba 5d": 4, "Fe 3d": 2, "the rest": 3}, "states_at_the_fermi_level_per_eV_per_atom_of_its_element": {"Ba 5d": 0.054, "Fe 3d": 0.035, "Pt 5d": 1.14, "O 2p": 0.28}}, "ground_state": {"method": "r²SCAN+U", "program": "our DFT code", "energy_above_hull_meV_per_atom": 21, "magnetic_order": "antiferromagnetic"}, "notes_on_the_results": {"notes": ["Within 1.5 eV of the Fermi level the density of states, per eV and atom and averaged over about 0.1 eV, is highest (1.29) at −1.30 eV. It stays above half of that from −2.63 to −0.43 eV, which reaches beyond those 1.5 eV. Within 1.5 eV of the Fermi level it is lowest (0.000) at +1.25 eV.", "The remaining notes are on the crystal's structure and ground state.", "Another structure of this formula, one built by analogy with a form of Ba₃Fe₂TiO₉, in space group P6_3mc, lies 20 meV per atom below the crystal.", "Against the structure on which the magnetic orders were first compared, the lowest one's relaxation shifts atoms by up to 0.09 Å.", "The electrons with a U may settle in several states, and this is the lowest that a search found in this cell.", "The ground state's Fermi level lies about 0.3 eV below a gap of about 1.9 eV, with 4 holes between them for every 30 atoms.", "The crystal comes out as a metal with its U, which suits insulators: a U favours moments, and an order of charges or orbitals that would open a gap can be missed."]}, "run_times": {"this_property": ["Our DFT code, r²SCAN+U single point with density of states, 2 runs (30 atoms, 147 k-points, 845-point k-mesh for the density of states, spin-polarised): 87 s to 2.5 min each on 16 vCPUs (AMD EPYC).", "Of these, the runs added for the analysis of the shells (methods run: r²SCAN+U) used 23 vCPU-minutes.", "Of these, the runs added for the analysis of the Fermi level (methods run: r²SCAN+U) used 40 vCPU-minutes.", "A calculation may also rest on runs that weren't added for it."]}}